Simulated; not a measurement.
{"formula": "MnOF2", "space_group": "P2_1/c", "property": "magnetic ground state among collinear orders", "method": {"name": "r²SCAN+U (U = 1.7 eV on Mn)", "program": "dft", "known_error": "On oxides and halides with a U in our tests, it told rightly whether a magnet has a net moment or is an antiferromagnet in 158 of 184, missed measured ordered moments by 0.3 μB on average, and gave an order to 10 of 11 that really have none. Its competing phases and elements may have used any of our builds. Put on one zero, their energies agreed within 0.13 meV per atom in nine of ten, but about one magnetic run in fifty ended in another state."}, "notes": ["The moments are spins alone, and a site's is that within a sphere whose radius is about 0.4 of its atom's shortest bond.", "In our tests on five chlorides and bromides, the gap in r²SCAN with a U was up to 1.5 eV too narrow. We have tested no fluoride, whose gap may be several eV too narrow."], "caution": "Some of these results are doubtful; see the notes after them.", "values": {"magnetic_order": "antiferromagnetic", "kind_of_order_is_decided_in_this_method": true, "net_moment_μB_per_formula_unit": 0.0, "site_moments_μB": {"Mn": [3.96, -3.96], "O": [0.45, -0.45]}, "list_of_orders_from_another_structure_or_filling": [{"order": "parallel spins", "energy_meV_per_magnetic_atom": 0}, {"order": "spins opposed in none of the Mn–Mn pairs at 3.27 Å, half at 3.68 Å and none at 4.92 Å", "energy_meV_per_magnetic_atom": 93}, {"order": "spins opposed in all of the Mn–Mn pairs at 3.27 Å, half at 3.68 Å and none at 4.92 Å", "energy_meV_per_magnetic_atom": 94}, {"order": "an order that has the ground state's share of opposed spins among its nearest pairs (spins opposed in none of the Mn–Mn pairs at 3.27 Å, all at 3.68 Å and none at 4.92 Å)", "energy_meV_per_magnetic_atom": 188}]}, "structure": {"cell": {"a": 7.673, "b": 4.806, "c": 5.823, "beta": 102.16}, "sites": [["Mn", "4e", 0.1776, 0.016, 0.3871], ["O", "4e", 0.4459, 0.5961, 1.0025], ["F", "4e", 0.0848, 0.6615, 0.1781], ["F", "4e", 0.2469, 0.1535, 0.097]], "relaxed_in": "r²SCAN+U (U = 1.7 eV on Mn)", "starting_structure": "a calculated one from the Alexandria database"}, "ground_state": {"method": "r²SCAN+U", "program": "dft", "energy_above_hull_meV_per_atom": 121}, "notes_on_the_results": {"notes": ["By their coarse meshes of k-points, the list's energies can be several meV off.", "The runs in the list of orders may have had another structure, spin state or filling of the orbitals than the ground state, so their energies needn't measure the coupling of its spins.", "The crystal holds O₂ or O₃ units that are hardly reduced. They gain from oxygen's fitted energy without having reacted, so it looks more stable than it is.", "Spins are parallel out to 3.27 Å, and opposed in all of the Mn–Mn pairs at 3.68 Å and in all at 3.73 Å. The spins form alternating (010) layers, 2.4 Å apart.", "This is the lowest state found from 13 collinear starts and from another calculation's result. The list's distances and energies, per Mn, are from rougher runs with fewer k-points, on the structure relaxed from parallel spins. With the two compared states relaxed and with the full k-points, this state lies 12.2 meV per Mn below parallel spins. The two may differ in their structure, moments or orbitals as well as their order, so that needn't be a coupling of the spins, and the lead may be smaller. The list leaves out further states.", "The search for the ground state also went on from the structure and moments of another calculation of this crystal, which had ended lower than its usual starts, and whose times aren't counted here."]}}